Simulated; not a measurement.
{"formula": "Ca2IrCu3", "space_group": "R-3m", "property": "plasma frequency and Fermi velocity", "method": {"name": "r²SCAN", "program": "The DFT code and BoltzTraP2 26.3.1", "known_error": "In our tests on 28 metals, its plasma frequencies missed the measured ones by 13% in the median and were mostly too high, most of all in the magnets Fe and FeSn, at 1.7 and 2.6 times the measured."}, "notes": ["BoltzTraP2 interpolated the bands from 580 irreducible k-points. The sums over the Fermi surface are at 300 K, without spin–orbit coupling. The plasma frequency is Drude's, unscreened. All electrons are taken to have one mean free path λ, which isn't calculated. Correlations that make electrons heavier are left out."], "structure": {"cell": {"a": 5.127, "c": 13.243}, "sites": [["Ca", "6c", 0, 0, 0.3734], ["Ir", "3a", 0, 0, 0], ["Cu", "9d", 0.5, 0, 0.5]], "relaxed_in": "r²SCAN", "starting_structure": "a calculated one from the Alexandria database"}, "values": {"plasma_frequency_eV": 3.8, "rms_fermi_velocity_1e5_m_per_s": 5.37, "resistivity_times_mean_free_path_1e-16_ohm_m2": 19.0, "lowest_plasma_frequency_eV": 3.64, "highest_plasma_frequency_eV": 4.1, "resistivity_times_mean_free_path_along_best_axis_1e-16_ohm_m2": 16.5, "resistivity_times_mean_free_path_along_worst_axis_1e-16_ohm_m2": 20.6}, "ground_state": {"method": "r²SCAN", "program": "dft", "energy_above_hull_meV_per_atom": 0, "magnetic_order": "none"}, "notes_on_the_results": {"notes": ["The plasma frequency is 3.64 eV in the ab plane and 4.10 along c, with a root mean square of 3.80. On their own k-mesh, these sums have 0.32 states per eV and atom at the Fermi level.", "The resistivity times λ is 20.6 × 10⁻¹⁶ Ω m² in the ab plane and 16.5 along c, with a harmonic mean of 19.0."]}, "run_times": {"this_property": ["r²SCAN single point with band energies, 4 runs (6 atoms, 448 k-points): from 20 s (bands at 85 k-points) to 31 s (bands at 320 k-points) on 4 vCPUs (AMD EPYC), summing to 1.8 min.", "r²SCAN single point with band energies (6 atoms, 448 k-points, bands at 580 k-points): 13 s on 16 vCPUs (AMD EPYC).", "BoltzTraP2, band interpolation and Boltzmann transport, 3 runs (6 atoms, 4 bands): from 6 s (580 irreducible k-points) to 7 s (231 irreducible k-points) on 4 vCPUs (AMD EPYC), summing to 20 s.", "Together these used 12 vCPU-minutes."]}}